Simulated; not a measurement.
{"formula": "C13H11Cl2N3O3", "space_group": "P2_1", "property": "effective masses", "method": {"name": "r²SCAN+rVV10 without spin–orbit coupling or phonons, as the bare bands' conductivity masses, averaged over each edge's carriers at 300 K", "program": "The DFT code and BoltzTraP2 26.3.1"}, "notes": ["A carrier's mass is the harmonic mean over directions.", "The distance to the next band is the least at one k-point, among the states within 0.1 eV of the edge.", "Values are capped at 50 mₑ. A heavier mass is only rough, and the interpolation's noise can make it far too light.", "Coordinates of k are in the reciprocal axes of the conventional cell.", "The remaining notes are on the crystal's structure and ground state.", "In a crystal of molecules, the gap in r²SCAN+rVV10 was typically 35 to 45% narrower than by G₀W₀ in our tests."], "values": {"electron_mass_mₑ": 8.1, "electron_masses_by_direction_mₑ": {"along a": 3.0, "normal to the ab plane": 31, "along b": "over 50"}, "electron_density_of_states_mass_mₑ": 8.4, "effective_density_of_conduction_states_at_300_K_per_cm3": 6.1e+20, "conduction_bottom_at": "zone-boundary point k = (0, 0, 0.5)", "distance_to_the_next_conduction_band_eV": 0.0, "hole_mass_mₑ": 5.5, "hole_masses_by_direction_mₑ": {"along a": 1.9, "along b": "over 50", "normal to the ab plane": "over 50"}, "hole_density_of_states_mass_mₑ": 7.8, "effective_density_of_valence_states_at_300_K_per_cm3": 5.5e+20, "valence_top_at": "zone-boundary point k = (0, 0, 0.5)", "distance_to_the_next_valence_band_eV": 0.0}, "structure": {"cell": {"a": 3.731, "b": 13.213, "c": 13.198, "beta": 94.11}, "sites": [["C", "2a", 0.0433, 0, 0.3779], ["C", "2a", 0.0339, 0.4342, 0.1228], ["C", "2a", 0.0885, 0.5094, 0.1951], ["C", "2a", 0.1692, 0.338, 0.1449], ["C", "2a", 0.1573, 0.4729, 0.7201], ["C", "2a", 0.1831, 0.547, 0.7952], ["C", "2a", 0.2788, 0.4916, 0.2884], ["C", "2a", 0.3123, 0.3786, 0.7426], ["C", "2a", 0.3517, 0.316, 0.237], ["C", "2a", 0.3851, 0.8708, 0.596], ["C", "2a", 0.3553, 0.5239, 0.8889], ["C", "2a", 0.4114, 0.3929, 0.3096], ["C", "2a", 0.4815, 0.3636, 0.8387], ["H", "2a", 0.0298, 0.8489, 0.4329], ["H", "2a", 0.132, 0.1741, 0.5005], ["H", "2a", 0.1187, 0.948, 0.949], ["H", "2a", 0.036, 0.674, 0.3971], ["H", "2a", 0.0633, 0.6206, 0.7805], ["H", "2a", 0.3085, 0.3171, 0.6881], ["H", "2a", 0.2947, 0.7933, 0.5811], ["H", "2a", 0.3752, 0.5803, 0.9489], ["H", "2a", 0.4537, 0.2405, 0.2537], ["H", "2a", 0.3931, 0.7914, 0.1417], ["H", "2a", 0.4845, 0.5402, 0.4147], ["O", "2a", 0.0896, 0.2178, 0.5581], ["O", "2a", 0.1458, 0.0873, 0.3958], ["O", "2a", 0.3308, 0.5675, 0.3548], ["N", "2a", 0.1169, 0.9225, 0.4443], ["N", "2a", 0.3117, 0.9434, 0.5322], ["N", "2a", 0.4968, 0.9341, 0.0888], ["Cl", "2a", 0.0808, 0.1294, 0.8295], ["Cl", "2a", 0.1024, 0.2454, 0.0527]], "relaxed_in": "r²SCAN+rVV10", "starting_structure": "a measured one from the Crystallography Open Database"}, "ground_state": {"method": "r²SCAN+rVV10", "program": "dft", "energy_above_hull_meV_per_atom": 311, "magnetic_order": "none"}, "notes_on_the_results": {"notes": ["Electrons, whose edge lies at the zone-boundary point k = (0, 0, 0.5): 2.97 mₑ along a, 31.4 normal to the ab plane and 480 along b, with a harmonic mean of 8.09. Their density-of-states mass, with all bands and valleys, is 8.37 mₑ. At the edge's own wavevector, the next band lies 0.01 eV higher. Among the states within 0.1 eV of the edge, that vertical distance falls to zero.", "Holes, whose edge lies at the zone-boundary point k = (0, 0, 0.5): 1.85 mₑ along a, 300 along b and 650 normal to the ab plane, with a harmonic mean of 5.50. Their density-of-states mass, with all bands and valleys, is 7.81 mₑ. At the edge's own wavevector, the next band lies 0.01 eV lower. Among the states within 0.1 eV of the edge, that vertical distance falls to zero.", "The remaining notes are on the crystal's structure and ground state.", "Its volume ends 7% smaller than in the measured structure from which it began. The calculation leaves out thermal and zero-point expansion."], "on_the_method": {"known_error": "We have no test on crystals of molecules or on bands as narrow as its electrons' and holes', whose masses depend strongly on the functional, and whose real carriers often hop as small polarons."}}, "run_times": {"this_property": ["r²SCAN+rVV10 single point with band energies, 4 runs (64 atoms, 20 k-points): from 27 s (bands at 32 k-points) to 3.4 min (bands at 320 k-points) on 16 vCPUs (Intel Xeon), summing to 8.5 min.", "BoltzTraP2, band interpolation and Boltzmann transport (64 atoms, 4 bands, 188 irreducible k-points): 2 s on 4 vCPUs (AMD EPYC).", "Together these used 2.3 vCPU-hours."]}}